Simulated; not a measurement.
{"formula": "RbTlSO4", "space_group": "Cmcm", "property": "point defect", "of": {"defect": "O vacancy", "site_is_one_of": [["O", "8f", 0, 0.2635, 0.6025], ["O", "8g", 0.2003, 0.571, 0.25]]}, "method": {"name": "r²SCAN supercell at one k-point, searched from several starting structures in PBEsol, corrected for its size, and set against HSE06's band edges", "program": "VASP 6.6.1, with our DFT code for the band edges and the permittivity, and pydefect 0.10.1 for the correction", "known_error": "Seven anion vacancies' levels were 0.6 eV from measured ones on average; formation energies were 0.5 eV off for Schottky and Frenkel pairs, nearly all in halides, and a like calculation of neutral oxygen vacancies was 0.8 eV off."}, "notes": ["The band edges are HSE06's, by our DFT code, 4.7 eV apart. Aligned by the mean electrostatic potential, HSE06's valence-band top lies 0.53 eV below r²SCAN's, and its conduction-band bottom 0.27 eV above r²SCAN's, whose gap is 3.89 eV with the supercell's settings. These values leave out spin–orbit coupling, which narrows the ground state's gap by 0.31 eV. Unless it is said below, a deep level stays put while those edges move, so its depth changes by that edge's shift.", "The remaining notes are on the crystal's structure and ground state.", "The gap in r²SCAN is typically 20 to 30% too narrow, by our tests.", "With spin–orbit coupling a gap in r²SCAN is usually too narrow, so it needn't be nearer the real one than the gap without."], "caution": "Some of these results are doubtful; see the notes after them.", "structure": {"cell": {"a": 6.057, "b": 10.406, "c": 8.216}, "sites": [["Rb", "4c", 0, 0.3126, 0.25], ["Tl", "4a", 0, 0, 0], ["S", "4c", 0, 0.6549, 0.25], ["O", "8f", 0, 0.2635, 0.6025], ["O", "8g", 0.2003, 0.571, 0.25]], "relaxed_in": "r²SCAN", "starting_structure": "a calculated one from the Alexandria database"}, "values": {"stable_charges": null, "transition_levels": null, "formation_energy_with_fermi_level_at_valence_band_top_eV": null, "formation_energy_with_fermi_level_in_mid_gap_eV": null}, "ground_state": {"method": "r²SCAN", "program": "our DFT code", "energy_above_hull_meV_per_atom": 30, "magnetic_order": "none"}, "notes_on_the_results": {"notes": ["Charges from +2 to 0 were calculated, in a supercell of 56 atoms whose images lie 10.2 Å apart. There, at one mean-value k-point, away from Γ, VASP relaxed three defect structures with PBEsol, and then, with r²SCAN, the best at each charge that the defect held. A relaxation stops, often at its first step in the second functional, once it is predicted to gain under 4 meV more in the first or 8 meV in the second, and that gain is counted. One that runs out of steps may have up to 50 meV left. The size correction (after Kumagai and Oba) uses a static permittivity of 11.1 to 19.6 by axis.", "The defect's levels aren't settled, since at a charge of +2 and 0 the whole cell rearranged. Started from the same rearrangement, the perfect supercell falls by 0.77 eV in PBEsol, so at the search's rough settings the crystal itself isn't stable.", "These further numbers aren't settled. States at a charge of +2 and 0 aren't counted, since the whole cell rearranged. If they are counted, then by r²SCAN's own states, at +2 and 0, (+2/0) lies 0.56 eV above the valence-band top. A rearranged cell's energy may include the 0.77 eV that the perfect supercell gains too. The formation energy in mid-gap is then −0.09 eV, under the conditions of growth that favour the defect most."]}, "run_times": {"this_property": ["Our DFT code, r²SCAN single point (14 atoms, 48 k-points): 14 s on 4 vCPUs (Intel Xeon).", "Our DFT code, HSE06 single point with band energies (14 atoms, 3×3×3 k-mesh, bands at 2 k-points): 36 s on 16 vCPUs (Intel Xeon).", "Our DFT code, r²SCAN single point with band energies (14 atoms, 90 k-points, bands at 4 k-points): 20 s on 4 vCPUs (Intel Xeon).", "Our DFT code, r²SCAN DFPT Γ-point phonons, permittivity and Born charges with their ground state (14 atoms, 48 k-points, further k-points of its own for the field's response): 95 s on 16 vCPUs (Intel Xeon).", "pydefect, finite-size charge corrections, 3 runs: 2 to 3 s each on 4 vCPUs, summing to 8 s.", "Its runs, timed or not, include those on the perfect crystal, and any on an element, but not those behind its hull of competing phases."]}}